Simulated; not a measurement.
{"formula": "Ca3Ag3Sn", "space_group": "C2/m", "property": "plasma frequency and Fermi velocity", "method": {"name": "r²SCAN", "program": "The DFT code and BoltzTraP2 26.3.1", "known_error": "In our tests on 28 metals, its plasma frequencies missed the measured ones by 13% in the median and were mostly too high, most of all in the magnets Fe and FeSn, at 1.7 and 2.6 times the measured."}, "notes": ["BoltzTraP2 interpolated the bands from 3634 irreducible k-points. The sums over the Fermi surface are at 300 K, without spin–orbit coupling. The plasma frequency is Drude's, unscreened. All electrons are taken to have one mean free path λ, which isn't calculated. Correlations that make electrons heavier are left out."], "values": {"plasma_frequency_eV": 3.25, "rms_fermi_velocity_1e5_m_per_s": 4.78, "resistivity_times_mean_free_path_1e-16_ohm_m2": 24.1, "lowest_plasma_frequency_eV": 2.03, "highest_plasma_frequency_eV": 3.9, "resistivity_times_mean_free_path_along_best_axis_1e-16_ohm_m2": 16.1, "resistivity_times_mean_free_path_along_worst_axis_1e-16_ohm_m2": 56.7}, "structure": {"cell": {"a": 11.272, "b": 4.519, "c": 15.374, "beta": 108.5}, "sites": [["Ca", "4i", 0.0309, 0, 0.3867], ["Ca", "4i", 0.1089, 0, 0.9236], ["Ca", "4i", 0.2447, 0, 0.2274], ["Ag", "4i", 0.3675, 0, 0.4634], ["Ag", "4i", 0.3924, 0, 0.9251], ["Ag", "4i", 0.4739, 0, 0.774], ["Sn", "4i", 0.26, 0, 0.6162]], "relaxed_in": "r²SCAN", "starting_structure": "a calculated one from the Alexandria database"}, "ground_state": {"method": "r²SCAN", "program": "dft", "energy_above_hull_meV_per_atom": 97, "magnetic_order": "none"}, "notes_on_the_results": {"notes": ["The plasma frequency is 3.90 eV along b, 3.51 at 12° from the normal to the ab plane and 2.03 at 12° from a, with a root mean square of 3.25. On their own k-mesh, these sums have 0.47 states per eV and atom at the Fermi level.", "The resistivity times λ is 16.1 × 10⁻¹⁶ Ω m² along b, 22.4 at 12° from the normal to the ab plane and 56.7 at 12° from a, with a harmonic mean of 24.1."]}, "run_times": {"this_property": ["r²SCAN single point with band energies, 13 runs (14 atoms, 144 k-points): from 20 s (bands at 64 k-points) to 1.8 min (bands at 320 k-points) on 16 vCPUs (Intel Xeon), summing to 17 min.", "BoltzTraP2, band interpolation and Boltzmann transport, 4 runs (14 atoms, 8 bands): from 3 s (64 irreducible k-points) to 7 s (1,101 irreducible k-points) on 4 vCPUs (AMD EPYC), summing to 18 s.", "BoltzTraP2, band interpolation and Boltzmann transport (14 atoms, 8 bands, 3,634 irreducible k-points): 41 s on 32 vCPUs (Intel Xeon).", "Together these used 4.9 vCPU-hours."]}}